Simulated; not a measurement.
{"formula": "C6H8B2O4", "space_group": "P-1", "property": "electric field gradients and quadrupole couplings", "method": {"name": "r²SCAN+rVV10", "program": "dft", "known_error": "In our tests on 74 crystals, 83 quadrupole couplings of various elements lay typically 10% from the measured ones, and within 25% four times in five, though small ones can be far off."}, "notes": ["The gradients are for atoms at rest. Vzz is the tensor's principal value of largest size. A coupling is the size of eQVzz/h, for the isotope's tabulated quadrupole moment Q (Stone, IAEA, INDC(NDS)-0833, 2021). A site's number counts its element's sites in the structure's order.", "Our tests had no ²H. Where water or a CH₃, NH₃ or NH₄ group turns, a measured coupling is an average, and can be far smaller.", "The remaining notes are on the crystal's structure and ground state.", "In a crystal of molecules, the gap in r²SCAN+rVV10 was typically 35 to 45% narrower than by G₀W₀ in our tests."], "values": {"sites": {"C1": {"Vzz_1e21_V_per_m2": 3.6, "asymmetry": 0.39}, "C2": {"Vzz_1e21_V_per_m2": 3.14, "asymmetry": 0.2}, "C3": {"Vzz_1e21_V_per_m2": 3.3, "asymmetry": 0.08}, "H1": {"Vzz_1e21_V_per_m2": 3.17, "asymmetry": 0.11, "isotope": "2H", "quadrupole_coupling_size_MHz": 0.219, "highest_NQR_line_MHz": 0.17}, "H2": {"Vzz_1e21_V_per_m2": 2.84, "asymmetry": 0.06, "isotope": "2H", "quadrupole_coupling_size_MHz": 0.197, "highest_NQR_line_MHz": 0.151}, "H3": {"Vzz_1e21_V_per_m2": 2.87, "asymmetry": 0.05, "isotope": "2H", "quadrupole_coupling_size_MHz": 0.198, "highest_NQR_line_MHz": 0.151}, "H4": {"Vzz_1e21_V_per_m2": 3.49, "asymmetry": 0.08, "isotope": "2H", "quadrupole_coupling_size_MHz": 0.241, "highest_NQR_line_MHz": 0.186}, "B": {"Vzz_1e21_V_per_m2": 3.13, "asymmetry": 0.45, "Vzz_axis": "at 90° to its shortest bond (to O)", "isotope": "11B", "quadrupole_coupling_size_MHz": 3.07, "highest_NQR_line_MHz": 1.59}, "O1": {"Vzz_1e21_V_per_m2": 10.4, "asymmetry": 0.47, "isotope": "17O", "quadrupole_coupling_size_MHz": 6.44, "highest_NQR_line_MHz": 1.86}, "O2": {"Vzz_1e21_V_per_m2": 9.79, "asymmetry": 0.37, "isotope": "17O", "quadrupole_coupling_size_MHz": 6.06, "highest_NQR_line_MHz": 1.77}}}, "structure": {"cell": {"a": 4.895, "b": 5.102, "c": 7.268, "alpha": 107.58, "beta": 96.41, "gamma": 89.89}, "sites": [["C", "2i", 0.0068, 0.1327, 0.3551], ["C", "2i", 0.2098, 0.0503, 0.652], ["C", "2i", 0.2164, 0.1803, 0.5102], ["H", "2i", 0.2351, 0.4953, 0.0784], ["H", "2i", 0.3767, 0.0925, 0.7699], ["H", "2i", 0.3871, 0.3209, 0.5203], ["H", "2i", 0.3921, 0.7142, 0.8751], ["B", "2i", 0.0156, 0.2796, 0.1963], ["O", "2i", 0.216, 0.6939, 0.922], ["O", "2i", 0.2594, 0.3826, 0.1675]], "relaxed_in": "r²SCAN+rVV10", "starting_structure": "a measured one from the Crystallography Open Database"}, "ground_state": {"method": "r²SCAN+rVV10", "program": "dft", "energy_above_hull_meV_per_atom": 170, "magnetic_order": "none"}, "notes_on_the_results": {"notes": ["By Löwdin's projections, B's p orbital along the axis of Vzz holds 0.47 electrons, and the two across it 0.66 each on average. These counts move charge from anions to cations, so they compare only between sites with like neighbours, and to about 0.03 electron. In our tests an imbalance of under 0.2 electron followed the gradient poorly.", "The remaining notes are on the crystal's structure and ground state.", "Its volume ends 8% smaller than in the measured structure from which it began. The calculation leaves out thermal and zero-point expansion."]}, "run_times": {"this_property": ["r²SCAN+rVV10 single point with electric field gradients (20 atoms, 240 k-points): 10 s on 16 vCPUs (AMD EPYC).", "r²SCAN+rVV10 single point (20 atoms, 240 k-points): 9 s on 16 vCPUs (AMD EPYC).", "Together these used 5.1 vCPU-minutes."]}}